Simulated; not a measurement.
{"formula": "InAl3(BO3)4", "space_group": "R32", "property": "Seebeck coefficient against doping and temperature", "of": {"carriers": "holes"}, "method": {"name": "Boltzmann equation at a constant relaxation time, on HSE06's bands with spin–orbit coupling, as our own script fitted them to its levels and r²SCAN's", "program": "The DFT code and BoltzTraP2 26.3.1", "known_error": "In our only tests with gaps over 1 eV in r²SCAN, on three oxides and TiCoSb, whose gaps reach 2.2 eV, it fell short of all 14 measured coefficients, typically by a third."}, "notes": ["BoltzTraP2 interpolated the bands from 92 k-points that symmetry leaves distinct, and misses further points near the edges by about 1 meV.", "Each mass is that of one parabolic band with as many holes and the same conductivity or Seebeck coefficient.", "While one sign of carrier conducts, the coefficient depends on how the relaxation time changes with energy, and not on its length. The second set of values has scattering in proportion to the density of states, which in doped crystals missed measurements by more, nearly always falling short, and sometimes had the wrong sign.", "Doping only moves the Fermi level in the static crystal's bands, which is crude at 10²¹ per cm³. Phonon drag and polarons are left out, and whether the crystal can be so doped or so heated isn't calculated.", "The remaining notes are on the crystal's structure and ground state.", "The gap in r²SCAN is typically 20 to 30% too narrow, by our tests."], "caution": "Some of these results are doubtful; see the notes after them.", "structure": {"cell": {"a": 9.249, "c": 7.129}, "sites": [["In", "3a", 0, 0, 0], ["Al", "9d", 0.556, 0, 0], ["B", "3b", 0, 0, 0.5], ["B", "9e", 0.446, 0, 0.5], ["O", "9e", 0.5932, 0, 0.5], ["O", "9e", 0.8513, 0, 0.5], ["O", "18f", 0.0324, 0.2145, 0.1828]], "relaxed_in": "r²SCAN", "starting_structure": "a calculated one from the Alexandria database"}, "values": {"net_doping_per_cm3": [1e+18, 1e+19, 1e+20, 1e+21], "seebeck_coefficient_microvolt_per_K": {"300 K": [816, 617, 419, 216], "600 K": [839, 641, 442, 241], "900 K": [869, 670, 472, 273]}, "seebeck_coefficient_with_scattering_by_density_of_states_microvolt_per_K": {"300 K": [852, 654, 456, 259], "600 K": [898, 699, 501, 301], "900 K": [912, 713, 515, 314]}, "seebeck_coefficient_by_axis_microvolt_per_K": {"a": {"300 K": [815, 617, 418, 216], "600 K": [837, 638, 440, 238], "900 K": [862, 663, 465, 265]}, "c": {"300 K": [836, 638, 440, 241], "600 K": [927, 731, 533, 338], "900 K": [1006, 808, 610, 413]}}, "conductivity_over_relaxation_time_1e18_per_ohm_m_s": {"300 K": [0.0031, 0.031, 0.31, 2.9], "600 K": [0.0022, 0.022, 0.22, 2.1], "900 K": [0.0018, 0.018, 0.18, 1.8]}, "conductivity_over_relaxation_time_by_axis_1e18_per_ohm_m_s": {"a": {"300 K": [0.0046, 0.046, 0.46, 4.3], "600 K": [0.0032, 0.032, 0.32, 3.0], "900 K": [0.0026, 0.026, 0.26, 2.5]}, "c": {"300 K": [0.00018, 0.0018, 0.018, 0.17], "600 K": [0.00019, 0.0019, 0.019, 0.19], "900 K": [0.00027, 0.0027, 0.027, 0.28]}}, "fermi_level_below_the_valence_band_top_eV": {"300 K": [-0.21, -0.15, -0.09, -0.02], "600 K": [-0.44, -0.32, -0.2, -0.08], "900 K": [-0.68, -0.51, -0.33, -0.14]}, "conductivity_mass_in_electron_masses": {"300 K": [9.0, 9.0, 9.1, 9.6], "600 K": [13, 13, 13, 13], "900 K": [15, 15, 15, 16]}, "seebeck_mass_in_electron_masses": {"300 K": [12, 12, 12, 11], "600 K": [7.3, 7.3, 7.2, 6.8], "900 K": [6.1, 6.1, 6.1, 5.9]}, "highest_power_factor_over_relaxation_time_1e10_W_per_m_K2_s": {"300 K": 14, "600 K": 12, "900 K": 13}, "doping_at_that_power_factor_per_cm3": {"300 K": 1e+21, "600 K": 1e+21, "900 K": 1e+21}, "seebeck_coefficient_at_that_power_factor_microvolt_per_K": {"300 K": 216, "600 K": 241, "900 K": 273}, "gap_of_these_bands_eV": 4.87}, "ground_state": {"method": "r²SCAN", "program": "dft", "energy_above_hull_meV_per_atom": 10, "magnetic_order": "none"}, "notes_on_the_results": {"notes": ["The holes are so heavy that they may hop rather than move in bands, which the calculation assumes.", "The bands are r²SCAN's, corrected by a fit to HSE06's own levels at 36 k-points. Near the edges the fit misses a point that is left out of it by about 3 meV, on average.", "The bands have a gap of 4.87 eV, against a gap of 3.70 eV in r²SCAN with spin–orbit coupling.", "Within 0.3 eV of their top, the valence bands have maxima at the zone-boundary point k = (0.5, 0, 0.5) (one valley), at Γ (one valley, in one spin–orbit branch, 0.09 eV lower) and at Γ (one valley, 0.23 eV lower). Here k is in the reciprocal axes of the conventional cell. Valleys with a barrier of under 15 meV between them count as one. Where the coupling parts the spins, a valley that is named for a point may lie beside it.", "The values without an axis are for grains of all orientations side by side. It can conduct under 5% as well along c as it does at best, so the coefficient there is of little use.", "The highest power factor is sought among the dopings of 10¹⁷ to 10²¹ per cm³ that give the coefficient the carriers' own sign, and leave the Fermi level within 0.5 eV of the gap. At 300, 600 and 900 K it is still rising at one of those limits."]}, "run_times": {"this_property": ["r²SCAN+SOC single point with band energies, 5 runs (20 atoms, 4×4×4 k-mesh): from 9 s (bands at 6 k-points) to 24 s (bands at 77 k-points) on 16 vCPUs, summing to 70 s.", "Gaussian-process model of a hybrid's correction to the bands, 3 runs: 1 to 2 s each on 4 vCPUs (AMD EPYC), summing to 4 s.", "HSE06+SOC single point with band energies, 2 runs (20 atoms, 3×3×3 k-mesh, light settings): 2.6 min (bands at 12 k-points) and 4.7 min (bands at 18 k-points) on 16 vCPUs (AMD EPYC).", "BoltzTraP2, band interpolation and Boltzmann transport (20 atoms, 20 bands, 92 irreducible k-points): 9 s on 4 vCPUs (AMD EPYC).", "BoltzTraP2, band interpolation and search for valleys (20 atoms, 20 bands, 92 irreducible k-points): 3 s on 4 vCPUs (AMD EPYC).", "Together these used 2.3 vCPU-hours."]}}